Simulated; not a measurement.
{"formula": "Sm(IO3)3·2H2O", "space_group": "P-1", "property": "band gap under pressure", "method": {"name": "r²SCAN+rVV10, from cells of slightly less and more volume with the shape and atoms relaxed, at 0 K", "program": "our DFT code", "known_error": "In our tests of r²SCAN on nine mostly stiff crystals without moments, the gap's dE/d ln V was on average 1.0 eV from the measured one and its dE/dP 7 meV per GPa, though a soft crystal's error per GPa can be many times that; none of those tests used our PAW files with 4f in the core."}, "notes": ["Its molecules, chains or layers are only weakly bound to one another, so the modulus, and any slope per GPa, is rough.", "With 4f held in the core, the band edges are those of the other electrons, and the real crystal may have a 4f level between them.", "The slopes leave out spin–orbit coupling, which can change them.", "The remaining notes are on the crystal's structure and ground state.", "Sm is calculated as trivalent, with its 4f electrons held in the core, so their moment and levels are left out. Its PAW file is pslibrary's, regenerated with an added f projector that was set by agreement with VASP.", "Sm's empty 4f level may really lie below the conduction band, and narrow the gap.", "The gap in r²SCAN+rVV10 is usually too narrow, unless a real 4f level lies inside it.", "The ground state's values with spin–orbit coupling are our DFT code's without it, plus the changes that VASP finds in r²SCAN, since our DFT code can't add it with our PAW files that hold 4f electrons in the core."], "values": {"gap_slope_with_pressure_meV_per_GPa": -86.4, "gap_slope_with_log_volume_eV": 2.6, "least_direct_gap_slope_with_log_volume_eV": 2.3, "hydrostatic_bulk_modulus_GPa": 30.1}, "structure": {"cell": {"a": 7.064, "b": 7.091, "c": 10.577, "alpha": 93.65, "beta": 104.86, "gamma": 109.51}, "sites": [["Sm", "2i", 0.1215, 0.4122, 0.2905], ["H", "2i", 0.1147, 0.2571, 0.9014], ["H", "2i", 0.1928, 0.0766, 0.8949], ["H", "2i", 0.1831, 0.006, 0.3098], ["H", "2i", 0.2953, 0.0815, 0.2033], ["I", "2i", 0.2838, 0.7319, 0.035], ["I", "2i", 0.2761, 0.3551, 0.6722], ["I", "2i", 0.3097, 0.8557, 0.5708], ["O", "2i", 0.0945, 0.6346, 0.1269], ["O", "2i", 0.0916, 0.8642, 0.629], ["O", "2i", 0.1072, 0.8125, 0.9124], ["O", "2i", 0.1508, 0.7465, 0.3989], ["O", "2i", 0.2281, 0.1218, 0.2656], ["O", "2i", 0.2181, 0.558, 0.7507], ["O", "2i", 0.2359, 0.2235, 0.8953], ["O", "2i", 0.2888, 0.4696, 0.523], ["O", "2i", 0.3991, 0.1194, 0.5458], ["O", "2i", 0.4449, 0.9742, 0.1373], ["O", "2i", 0.4445, 0.5467, 0.2379]], "relaxed_in": "r²SCAN+rVV10", "starting_structure": "a calculated one from the Materials Project"}, "ground_state": {"method": "r²SCAN+rVV10", "program": "our DFT code", "energy_above_hull_meV_per_atom": 0, "band_gap_eV": 4.13, "band_gap_with_spin_orbit_eV": 4.09, "magnetic_order_without_4f_moments": "none"}, "notes_on_the_results": {"notes": ["With 2% less and more volume (steps of 0.02 in ln V), and the shape and atoms relaxed, the pressure changes by +0.64 and −0.56 GPa, which is a bulk modulus of 30.1 GPa. Each 1% of volume changes a by 0.14%, b by 0.41% and c by 0.36%, and the angles too.", "The r²SCAN+rVV10 gap changes by −53 meV when squeezed and by +51 meV when stretched, so dE/d ln V is 2.60 eV and dE/dP is −86.4 meV per GPa.", "The least direct gap changes by −46 meV when squeezed and by +46 meV when stretched, so its dE/d ln V is 2.30 eV and its dE/dP is −76.2 meV per GPa."]}, "run_times": {"this_property": ["Our DFT code, r²SCAN+rVV10 relaxation in a fixed cell, 11 runs (38 atoms, 90 k-points): from 37 s (1 step) to 2.1 min (9 steps) on 16 vCPUs (AMD EPYC), summing to 17 min.", "Our DFT code, r²SCAN+rVV10 single point with band energies, 3 runs (38 atoms, 24 k-points, bands at 55 k-points): 21 to 23 s each on 16 vCPUs (AMD EPYC), summing to 65 s.", "Together these used 4.7 vCPU-hours."]}}